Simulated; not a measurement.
{"formula": "SrGaSnH", "space_group": "P3m1", "property": "relaxed structure and formation energy", "method": {"name": "r²SCAN", "program": "dft", "known_error": "On compounds other than oxides and halides in our tests, it missed measured formation enthalpies by 0.06 eV per atom and volumes by 1.6% on average. Its competing phases and elements may have used any of our builds. Put on one zero, their energies agreed within 0.13 meV per atom in nine of ten, but about one magnetic run in fifty ended in another state."}, "notes": ["A learned potential took the relaxation's first steps, and DFT finished it. No distortion of lower symmetry was looked for, except any that an order of spins or orbitals brings, so the crystal may be unstable against one.", "The values with spin–orbit coupling rest on a further run, with no atom moved. All the others leave it out.", "The hull is built from a list of measured and predicted phases of these elements, in the same method. Most of those were relaxed by a learned potential and then loosely by DFT, which in a few left the potential's cell as it was.", "The formation energy leaves out zero-point energy, which matters with so much hydrogen.", "Our list of phases has no other structure of this formula, so none was compared.", "With spin–orbit coupling a gap in r²SCAN is usually too narrow, so it needn't be nearer the real one than the gap without."], "structure": {"cell": {"a": 4.447, "c": 5.164}, "sites": [["Sr", "1a", 0, 0, 0], ["Ga", "1b", "1/3", "2/3", 0.403], ["Sn", "1c", "2/3", "1/3", 0.5471], ["H", "1b", "1/3", "2/3", 0.0708]], "relaxed_in": "r²SCAN", "before_relaxation": {"source": "a calculated one from the Materials Project", "space_group": "P3m1", "cell": {"a": 4.487, "c": 5.166}, "sites": [["Sr", "1a", 0, 0, 0], ["Ga", "1b", "1/3", "2/3", 0.3976], ["Sn", "1c", "2/3", "1/3", 0.5479], ["H", "1b", "1/3", "2/3", 0.0591]]}}, "values": {"formation_energy_eV_per_atom": -0.557, "energy_above_hull_meV_per_atom": 0, "cohesive_energy_eV_per_atom": 3.11, "band_gap_eV": 0.76, "gap_is_direct": false, "least_direct_gap_eV": 0.91, "density_g_per_cm3": 5.2, "volume_Å3_per_atom": 22.11, "magnetic_order": "none", "formation_energy_with_spin_orbit_eV_per_atom": -0.558, "band_gap_with_spin_orbit_eV": 0.61, "least_direct_gap_with_spin_orbit_eV": 0.78, "dimensions_of_bonding": 3, "is_polar": true, "nearest_neighbours_Å": {"Ga–H": 1.72, "Sr–H": 2.59, "Ga–Sn": 2.67}, "neighbours": {"Sr": "3 H at 2.59 Å, 3 Ga at 3.30 Å and 3 Sn at 3.47 Å [3 more Sn at 3.82 Å]", "Ga": "1 H at 1.72 Å, 3 Sn at 2.67 Å and 3 Sr at 3.30 Å", "Sn": "3 Ga at 2.67 Å and 3 Sr at 3.47 Å [3 more Sr at 3.82 Å]", "H": "1 Ga at 1.72 Å and 3 Sr at 2.59 Å"}, "lowest_mixture_of_other_formulas": [{"formula": "SrGa2H2", "space_group": "P-3m1", "share_of_atoms": 0.625, "formation_energy_eV_per_atom": -0.515, "structure_is_from": "the Materials Project"}, {"formula": "SrSn2", "space_group": "P6_3mc", "share_of_atoms": 0.375, "formation_energy_eV_per_atom": -0.604, "structure_is_by_analogy": true}], "energy_above_that_mixture_meV_per_atom": -9}, "measured": ["Measured: volume 22.59 Å³/atom (diffraction)."], "notes_on_the_results": {"notes": ["Through its 3 H, Sr shares corners with 6 Sr (Sr–H–Sr 118°). That count leaves out Ga and Sn.", "The formation energy is relative to fcc Sr (ferromagnetic in r²SCAN, unlike the real metal; the moments lower that metal by about 8 meV per Sr atom), α-Ga, grey Sn and H₂ molecules.", "The relaxed crystal is itself among the listed phases, one from the Materials Project, and the Materials Project or the COD lists a sample in its space group.", "No moments survive from a start with parallel spins.", "The band gap is indirect, from A to a point near k = (0.43, 0, 0.12). The least direct gap lies at A. Here k is in the reciprocal axes of the conventional cell.", "At its size, the gap in r²SCAN is typically 20 to 40% too narrow, by our tests, and can be under half the real one."]}, "run_times": {"relaxation_and_ground_state": ["r²SCAN single point, 3 runs (4 atoms): from 4 s (144 k-points) to 7 s (525 k-points) on 4 vCPUs, summing to 18 s.", "r²SCAN relaxation (4 atoms, 288 k-points, 5 steps): 5 s on 4 vCPUs (AMD EPYC).", "r²SCAN single point with band energies, 2 runs (4 atoms, 288 k-points): 4 s (bands at 28 k-points) and 23 s (bands at 191 k-points) on 4 vCPUs.", "r²SCAN+SOC single point with band energies (4 atoms, 144 k-points, bands at 10 k-points): 8 s on 4 vCPUs (AMD EPYC).", "r²SCAN+SOC single point with band energies (4 atoms, 144 k-points, with a search for the band edges over many further k-points): 4 s on 16 vCPUs (AMD EPYC).", "Together these used 4.9 vCPU-minutes."]}}